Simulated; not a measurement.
{"formula": "Mo2Co", "space_group": "I4/mcm", "property": "relaxed structure and formation energy", "method": {"name": "r²SCAN", "program": "dft", "known_error": "On magnetic metals in our tests, it missed measured formation enthalpies by 0.08 eV per atom and volumes by 2% on average. Its competing phases and elements may have used any of our builds. Put on one zero, their energies agreed within 0.13 meV per atom in nine of ten, but about one magnetic run in fifty ended in another state."}, "notes": ["A learned potential took the relaxation's first steps, and DFT finished it. No distortion of lower symmetry was looked for, except any that an order of spins or orbitals brings, so the crystal may be unstable against one.", "The hull is built from a list of measured and predicted phases of these elements, in the same method. Most of those were relaxed by a learned potential and then loosely by DFT, which in a few left the potential's cell as it was.", "In our tests the cohesive energies of 22 transition metals missed by 0.4 eV per atom on average, and a compound carries its elements' errors in proportion.", "The states at the Fermi level are averaged over about 0.1 eV.", "The formation energy is relative to bcc Mo and ferromagnetic fcc Co (lower in r²SCAN than its usual form).", "Our list of phases has no other structure of this formula, so none was compared.", "r²SCAN puts the magnetic metals Cr, Fe and Co too low in energy beside many of their compounds, so one that has been made can seem unstable, most of all where that element is among its competing phases. In our tests, the formation energies of CoSb, Co₂P, Zr₂Co, HfCo₂, FeGe, FeSi and Cr₃Si lay about 0.1 to 0.2 eV per atom above measured ones, but those of Pt's alloys with Cr or Fe (CrPt₃, FePt, FePt₃ and Fe₃Pt) lay about as far below."], "caution": "Some of these results are doubtful; see the notes after them.", "structure": {"cell": {"a": 5.901, "c": 4.789}, "sites": [["Mo", "8h", 0.1567, 0.6567, 0], ["Co", "4a", 0, 0, 0.25]], "relaxed_in": "r²SCAN", "before_relaxation": {"source": "a calculated one from the Alexandria database", "space_group": "I4/mcm", "cell": {"a": 5.946, "c": 4.785}, "sites": [["Mo", "8h", 0.1562, 0.6562, 0], ["Co", "4a", 0, 0, 0.25]]}}, "values": {"formation_energy_eV_per_atom": 0.126, "energy_above_hull_meV_per_atom": 126, "cohesive_energy_eV_per_atom": 5.2, "band_gap_eV": 0.0, "states_at_fermi_level_per_eV_per_atom": 0.91, "unenhanced_sommerfeld_coefficient_mJ_per_K2_per_mol_of_atoms": 2.14, "density_g_per_cm3": 9.99, "volume_Å3_per_atom": 13.9, "magnetic_order": "antiferromagnetic", "kind_of_order_is_decided_in_this_method": true, "net_moment_μB_per_formula_unit": 0.0, "dimensions_of_bonding": 3, "is_polar": false, "nearest_neighbours_Å": {"Co–Co": 2.39, "Mo–Co": 2.53}, "neighbours": {"Mo": "4 Co at 2.53 Å and 11 Mo at 2.61 to 3.15 Å", "Co": "2 Co at 2.39 Å and 8 Mo at 2.53 Å"}, "lowest_mixture_of_other_formulas": [{"formula": "Mo", "share_of_atoms": 0.667}, {"formula": "Co", "share_of_atoms": 0.333}], "energy_above_that_mixture_meV_per_atom": 126}, "notes_on_the_results": {"notes": ["The relaxed crystal is itself among the listed phases, one from Alexandria.", "DFT often gives a metal weak moments that the real one lacks, so this one's may not be real."]}, "run_times": {"relaxation_and_ground_state": ["The learned potential PET-OMat, first guess at the structure, which DFT may not use (6 atoms): 8 s on 4 vCPUs (AMD EPYC).", "r²SCAN single point, 5 runs: from 6 s (6 atoms, 11×11×11 k-mesh) to 42 s (12 atoms, 648 k-points, spin-polarised) on 4 vCPUs (Intel Xeon), summing to 79 s.", "r²SCAN relaxation, 3 runs (5 steps): from 7 s (6 atoms, 8×8×8 k-mesh) to 88 s (12 atoms, 250 k-points, spin-polarised) on 4 vCPUs (Intel Xeon), summing to 2.2 min.", "r²SCAN relaxation (6 atoms, 8×8×8 k-mesh, spin-polarised, 5 steps): 11 s on 16 vCPUs (AMD EPYC).", "r²SCAN single point, 7 runs (light settings): from 6 s (6 atoms, 8×8×8 k-mesh) to 42 s (12 atoms, 256 k-points, spin-polarised) on 4 vCPUs, summing to 2.4 min.", "r²SCAN single point (12 atoms, 256 k-points, spin-polarised, light settings): 23 s on 16 vCPUs (AMD EPYC).", "r²SCAN single point with band energies (12 atoms, 648 k-points, bands at 153 k-points, spin-polarised): 36 s on 16 vCPUs (AMD EPYC).", "Together these used 43 vCPU-minutes."]}}